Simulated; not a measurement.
{"formula": "MgSb2Te4", "space_group": "R-3m", "property": "infrared spectrum", "method": {"name": "r²SCAN+rVV10, from the harmonic vibrations at Γ and the Born charges, with the response to a field in r²SCAN", "program": "dft", "known_error": "In our tests of r²SCAN on 200 measured infrared and Raman lines of 41 crystals, half of the frequencies were within 1.6% and nine in ten within 7%, soft ones worst, but no intensity was compared with a measurement."}, "notes": ["By symmetry, the optical modes are 3A1g + 3Eg, seen in Raman spectra alone; and 3A2u + 3Eu, seen in infrared spectra alone.", "Only a few kinds of bond are examined in naming a mode's motion, so it may also stretch others.", "The lines are at their harmonic, transverse frequencies. Stability away from Γ wasn't calculated. Intensities are areas, averaged over directions and for a mole of the formula as it's written. A relative one has the largest as 100, and is null where symmetry forbids the line. Brackets give the direction of the field that is absorbed. Only the main shares of the kinetic energy are given.", "The remaining notes are on the crystal's structure and ground state.", "The ground state's two gaps alone don't show whether spin–orbit coupling has inverted the bands.", "Without spin–orbit coupling, a narrow gap in r²SCAN+rVV10 of a compound of Sb, Te, Hg or Tl can be too wide as well as too narrow.", "With spin–orbit coupling a gap in r²SCAN+rVV10 is usually too narrow, unless the bands are inverted, so it needn't be nearer the real one than the gap without."], "caution": "Some of these results are doubtful; see the notes after them.", "values": {"infrared_active_lines": 6, "strongest_line_cm-1": 59, "its_intensity_km_per_mol": 1631, "total_intensity_km_per_mol": 4961, "highest_polar_longitudinal_frequency_cm-1": 242, "lines": [{"frequency_cm-1": 33, "symmetry": "Eg", "relative_intensity": null, "raman_active": true, "kinetic_energy": "Sb 51%, Te 49%"}, {"frequency_cm-1": 53, "symmetry": "A1g", "relative_intensity": null, "raman_active": true, "kinetic_energy": "Te 63%, Sb 37%"}, {"frequency_cm-1": 59, "symmetry": "Eu (⊥ c)", "relative_intensity": 100, "raman_active": false, "kinetic_energy": "Te 53%, Sb 46%", "motion": "stretches Sb–Te"}, {"frequency_cm-1": 72, "symmetry": "Eg", "relative_intensity": null, "raman_active": true, "kinetic_energy": "Te 74%, Sb 26%", "motion": "stretches Sb–Te"}, {"frequency_cm-1": 90, "symmetry": "A2u (∥ c)", "relative_intensity": 6, "raman_active": false, "kinetic_energy": "Te 90%"}, {"frequency_cm-1": 99, "symmetry": "Eu (⊥ c)", "relative_intensity": 90, "raman_active": false, "kinetic_energy": "Te 71%, Sb 20%", "motion": "stretches Sb–Te"}, {"frequency_cm-1": 114, "symmetry": "Eg", "relative_intensity": null, "raman_active": true, "kinetic_energy": "Te 77%, Sb 23%", "motion": "stretches Sb–Te"}, {"frequency_cm-1": 119, "symmetry": "A1g", "relative_intensity": null, "raman_active": true, "kinetic_energy": "Te 100%"}, {"frequency_cm-1": 160, "symmetry": "A2u (∥ c)", "relative_intensity": 21, "raman_active": false, "kinetic_energy": "Sb 50%, Te 40%", "motion": "stretches Sb–Te"}, {"frequency_cm-1": 175, "symmetry": "A1g", "relative_intensity": null, "raman_active": true, "kinetic_energy": "Sb 63%, Te 37%", "motion": "stretches Sb–Te"}, {"frequency_cm-1": 180, "symmetry": "Eu (⊥ c)", "relative_intensity": 55, "raman_active": false, "kinetic_energy": "Mg 86%", "motion": "stretches Mg–Te"}, {"frequency_cm-1": 221, "symmetry": "A2u (∥ c)", "relative_intensity": 32, "raman_active": false, "kinetic_energy": "Mg 86%", "motion": "stretches Mg–Te"}]}, "structure": {"cell": {"a": 4.28, "c": 41.26}, "sites": [["Mg", "3a", 0, 0, 0], ["Sb", "6c", 0, 0, 0.4224], ["Te", "6c", 0, 0, 0.1295], ["Te", "6c", 0, 0, 0.2936]], "relaxed_in": "r²SCAN+rVV10", "starting_structure": "a calculated one from the Alexandria database"}, "ground_state": {"method": "r²SCAN+rVV10", "program": "dft", "energy_above_hull_meV_per_atom": 14, "magnetic_order": "none"}, "notes_on_the_results": {"notes": ["The second strongest line, at 99 cm⁻¹, is 90% as strong as the strongest, so a small error could make them change places.", "The Born charges, as means over directions and each element's atoms, are 3.97 for Mg, 5.37 for Sb and −3.68 for Te. A line's dipole needn't follow from the mean Born charges, since their principal values run from 2.20 to 6.95 for Sb and from −4.97 to −0.64 for Te.", "Spin–orbit coupling may invert the bands, and these values, which leave it out, could then be far off."]}, "run_times": {"this_property": ["r²SCAN+rVV10 finite-difference Γ-point phonons with their ground state (7 atoms, 196 k-points): 34 s on 16 vCPUs (AMD EPYC).", "r²SCAN DFPT permittivity and Born charges with their ground state (7 atoms, 196 k-points, further k-points of its own for the field's response): 38 s on 16 vCPUs (AMD EPYC).", "Together these used 19 vCPU-minutes."]}}